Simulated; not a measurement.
{"formula": "SrCaZnAsP", "space_group": "Cmc2_1", "property": "Seebeck coefficient against doping and temperature", "of": {"carriers": "electrons"}, "method": {"name": "Boltzmann equation at a constant relaxation time, on r²SCAN's bands with spin–orbit coupling", "program": "The DFT code and BoltzTraP2 26.3.1", "known_error": "In our only tests with gaps over 1 eV in r²SCAN, on three oxides and TiCoSb, whose gaps reach 2.2 eV, it fell short of all 14 measured coefficients, typically by a third. Our checks add no k-points between the lines that a note describes, so a value can occasionally be off by several times what they show, above all where many bands cross near an edge, as in a supercell."}, "notes": ["Each mass is that of one parabolic band with as many electrons and the same conductivity or Seebeck coefficient.", "The values without an axis are for grains of all orientations side by side.", "While one sign of carrier conducts, the coefficient depends on how the relaxation time changes with energy, and not on its length. The second set of values has scattering in proportion to the density of states, which in doped crystals missed measurements by more, nearly always falling short, and sometimes had the wrong sign.", "Doping only moves the Fermi level in the static crystal's bands, which is crude at 10²¹ per cm³. Phonon drag and polarons are left out, and whether the crystal can be so doped or so heated isn't calculated.", "The remaining notes are on the crystal's structure and ground state.", "The gap in r²SCAN is typically 20 to 30% too narrow, by our tests."], "caution": "Some of these results are doubtful; see the notes after them.", "structure": {"cell": {"a": 4.223, "b": 16.565, "c": 6.88}, "sites": [["Sr", "4a", 0, 0.1988, 0], ["Ca", "4a", 0, 0.0244, 0.2975], ["Zn", "4a", 0, 0.4095, 0.1443], ["As", "4a", 0, 0.1642, 0.5471], ["P", "4a", 0, 0.443, 0.5058]], "relaxed_in": "r²SCAN", "starting_structure": "a calculated one from the Open Quantum Materials Database"}, "values": {"net_doping_per_cm3": [1e+18, 1e+19, 1e+20, 1e+21], "seebeck_coefficient_microvolt_per_K": {"300 K": [-402, -212, -72, -33], "600 K": [-498, -302, -132, -56], "900 K": [-554, -362, -180, -78]}, "seebeck_coefficient_with_scattering_by_density_of_states_microvolt_per_K": {"300 K": [-354, -167, -34, 20], "600 K": [-440, -245, -79, 22], "900 K": [-490, -296, -116, 11]}, "seebeck_coefficient_by_axis_microvolt_per_K": {"a": {"300 K": [-402, -212, -72, -28], "600 K": [-498, -303, -132, -50], "900 K": [-555, -362, -180, -70]}, "b": {"300 K": [-398, -207, -55, null], "600 K": [-477, -281, -100, -104], "900 K": [-521, -334, -154, -142]}, "c": {"300 K": [-405, -215, -81, -41], "600 K": [-508, -313, -144, -62], "900 K": [-563, -374, -192, -84]}}, "conductivity_over_relaxation_time_1e18_per_ohm_m_s": {"300 K": [0.078, 0.77, 7.1, 45], "600 K": [0.073, 0.72, 6.7, 44], "900 K": [0.067, 0.66, 6.2, 42]}, "conductivity_over_relaxation_time_by_axis_1e18_per_ohm_m_s": {"a": {"300 K": [0.17, 1.7, 15, 98], "600 K": [0.16, 1.6, 15, 95], "900 K": [0.15, 1.5, 14, 90]}, "b": {"300 K": [0.025, 0.25, 2.0, 8.1], "600 K": [0.021, 0.21, 1.7, 8.4], "900 K": [0.018, 0.17, 1.4, 9.3]}, "c": {"300 K": [0.039, 0.39, 3.8, 28], "600 K": [0.038, 0.38, 3.8, 28], "900 K": [0.037, 0.37, 3.6, 27]}}, "undoped_seebeck_coefficient_microvolt_per_K": {"600 K": -208, "900 K": -158}, "undoped_seebeck_coefficient_with_scattering_by_density_of_states_microvolt_per_K": {"600 K": -426, "900 K": -353}, "undoped_seebeck_coefficient_by_axis_microvolt_per_K": {"a": {"600 K": -475, "900 K": -356}, "b": {"600 K": 277, "900 K": 240}, "c": {"600 K": 166, "900 K": 101}}, "undoped_conductivity_over_relaxation_time_1e18_per_ohm_m_s": {"600 K": 0.0001, "900 K": 0.0067}, "undoped_conductivity_over_relaxation_time_by_axis_1e18_per_ohm_m_s": {"a": {"600 K": 0.00019, "900 K": 0.012}, "b": {"600 K": 4.7e-05, "900 K": 0.0028}, "c": {"600 K": 7.4e-05, "900 K": 0.005}}, "undoped_carriers_of_each_sign_per_cm3": {"600 K": 850000000000000.0, "900 K": 6.2e+16}, "fermi_level_above_the_conduction_band_bottom_eV": {"300 K": [-0.05, 0.01, 0.15, 0.5], "600 K": [-0.17, -0.04, 0.13, 0.49], "900 K": [-0.31, -0.12, 0.09, 0.46]}, "conductivity_mass_in_electron_masses": {"300 K": [0.36, 0.36, 0.4, 0.63], "600 K": [0.39, 0.39, 0.42, 0.65], "900 K": [0.42, 0.42, 0.45, 0.67]}, "seebeck_mass_in_electron_masses": {"300 K": [0.49, 0.49, 0.53, 1.1], "600 K": [0.52, 0.52, 0.55, 0.95], "900 K": [0.55, 0.55, 0.58, 0.9]}, "highest_power_factor_over_relaxation_time_1e10_W_per_m_K2_s": {"300 K": 4.7, "600 K": 14, "900 K": 26}, "doping_at_that_power_factor_per_cm3": {"300 K": 1e+21, "600 K": 1e+21, "900 K": 1e+21}, "seebeck_coefficient_at_that_power_factor_microvolt_per_K": {"300 K": -33, "600 K": -56, "900 K": -78}, "with_a_coefficient_of_at_least_100_microvolt_per_K": {"highest_power_factor_over_relaxation_time_1e10_W_per_m_K2_s": {"300 K": 4.0, "600 K": 12, "900 K": 22}, "doping_at_that_power_factor_per_cm3": {"300 K": 3e+19, "600 K": 1e+20, "900 K": 4e+20}, "seebeck_coefficient_at_that_power_factor_microvolt_per_K": {"300 K": -133, "600 K": -129, "900 K": -101}}, "gap_of_these_bands_eV": 1.09}, "ground_state": {"method": "r²SCAN", "program": "dft", "energy_above_hull_meV_per_atom": 0, "magnetic_order": "none"}, "notes_on_the_results": {"notes": ["The bands have a gap of 1.09 eV, against a gap of 1.12 eV without spin–orbit coupling.", "Within 0.3 eV of their bottom, the conduction bands have minima at the zone-boundary point k = (0, 1, 0) (one valley) and at Γ (one valley, 0.19 eV higher). Here k is in the reciprocal axes of the conventional cell. Valleys with a barrier of under 15 meV between them count as one. Where two bands cross, the interpolation can make the crossing look like a valley.", "The sums count the calculated bands' states within 1.2 eV of the band edges, with BoltzTraP2's limit on the Fermi function's argument (fd._FD_XMAX) set to 60. For the second set, our script finds the mean squared velocity at each energy in bins of 0.005 meV, on up to eight randomly shifted k-meshes.", "BoltzTraP2 interpolated the bands from 310 k-points that symmetry leaves distinct, and misses further points near the edges by about 1 meV. The crystal's lattice planes lie up to 8.3 Å apart, so each k-point near a band edge was put on a line of 12 across the zone, at right angles to those planes. As a check, the sums were repeated with lines of half as many, and with a Fourier series that is smoother from one line to the next, each time with other random shifts. That changes the given tables of Seebeck coefficients and conductivities by 3% or less, with a coefficient's size taken as at least 86 μV/K and at most 500. Any that it changes by over 5%, or doesn't give, is null, as is an axis's coefficient wherever its conductivity is. So is any mass or power factor that rests on one, or itself changes by over 10%, or whose best doping isn't settled.", "The undoped values hang on the gap, and the coefficient above all on the assumption that electrons and holes have the same relaxation time. At 600 and 900 K they hold only for a perfect crystal, since a real one's defects can outnumber so few carriers. At 300 K so few carriers cross the gap that they aren't given.", "The highest power factor is sought among the dopings of 10¹⁷ to 10²¹ per cm³ that give the coefficient the carriers' own sign, and leave the Fermi level within 0.5 eV of the gap. At 300, 600 and 900 K it is still rising at one of those limits. At 300, 600 and 900 K its coefficient is under 100 μV/K in size, so the carriers' own conduction of heat would leave a poor thermoelectric."]}, "run_times": {"this_property": ["r²SCAN+SOC single point with band energies, 3 runs (10 atoms, 48 k-points): from 21 s (bands at 40 k-points) to 43 s (bands at 77 k-points) on 16 vCPUs (AMD EPYC), summing to 1.7 min.", "r²SCAN+SOC single point with band energies (10 atoms, 48 k-points, bands at 141 k-points): 12 min on 4 vCPUs (Intel Xeon).", "BoltzTraP2, band interpolation and Boltzmann transport, 3 runs (10 atoms, 18 bands): from 16 s (234 irreducible k-points) to 21 s (310 irreducible k-points) on 4 vCPUs (AMD EPYC), summing to 56 s.", "BoltzTraP2, band interpolation and search for valleys (10 atoms, 18 bands, 175 irreducible k-points): 4 s on 4 vCPUs (AMD EPYC).", "Together these used 81 vCPU-minutes."]}}